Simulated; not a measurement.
{"formula": "Cs3CuHf2Te10", "space_group": "P-1", "property": "spin–orbit splittings at the band edges", "method": {"name": "r²SCAN with spin–orbit coupling", "program": "dft", "known_error": "In our tests on 11 semiconductors with no atom heavier than tellurium, r²SCAN's split-off energies were typically 5% under the measured ones (in Carrier and Wei, arXiv:cond-mat/0403409), while its gaps are usually too narrow, and its spin splittings have had only one test against measurement (Sakano et al., arXiv:1205.3005)."}, "notes": ["The bands, and so the gap, were made self-consistent with spin–orbit coupling, with no atom moved.", "The crystal has an inversion, which with time reversal keeps every level twofold, so no band's spins are split.", "Coordinates of k are in the reciprocal axes of the conventional cell.", "The remaining notes are on the crystal's structure and ground state.", "r²SCAN+rVV10 puts Cu's and Ag's filled d levels too high, so such a compound's gap is typically 0.6 to 1.1 eV too narrow, and can close."], "structure": {"cell": {"a": 9.949, "b": 10.976, "c": 11.181, "alpha": 88.1, "beta": 90.1, "gamma": 78.8}, "sites": [["Cs", "2i", 0.0539, 0.2367, 0.1093], ["Cs", "2i", 0.2001, 0.3758, 0.6047], ["Cs", "2i", 0.3839, 0.8902, 0.7617], ["Cu", "2i", 0.4209, 0.3752, 0.0578], ["Hf", "2i", 0.1909, 0.8405, 0.3559], ["Hf", "2i", 0.3913, 0.6225, 0.1352], ["Te", "2i", 0.0334, 0.0913, 0.8058], ["Te", "2i", 0.0908, 0.7513, 0.5739], ["Te", "2i", 0.105, 0.6375, 0.2085], ["Te", "2i", 0.1696, 0.0888, 0.4304], ["Te", "2i", 0.284, 0.8871, 0.1035], ["Te", "2i", 0.3073, 0.4038, 0.2616], ["Te", "2i", 0.3393, 0.5589, 0.8948], ["Te", "2i", 0.4221, 0.6344, 0.3942], ["Te", "2i", 0.4272, 0.2009, 0.9111], ["Te", "2i", 0.4617, 0.8761, 0.4326]], "relaxed_in": "r²SCAN+rVV10", "starting_structure": "a calculated one from the Materials Project"}, "values": {"r²SCAN_gap_without_the_coupling_eV": 1.35, "r²SCAN_gap_with_the_coupling_eV": 1.29, "valence_top_at": "zone-boundary point k = (0.5, 0.5, 0.5)", "conduction_bottom_at": "zone-boundary point k = (0, 0.5, 0.5)", "valence_spin_splitting_meV": 0, "valence_spin_splitting_coefficient_α_eV_Å": 0, "conduction_spin_splitting_meV": 0, "conduction_spin_splitting_coefficient_α_eV_Å": 0}, "ground_state": {"method": "r²SCAN+rVV10", "program": "dft", "energy_above_hull_meV_per_atom": 0, "magnetic_order": "none"}, "notes_on_the_results": {"notes": ["Without the coupling, neither edge is a threefold level that lies clear of the other bands, so no split-off energy is given."]}, "run_times": {"this_property": ["r²SCAN single point, 2 runs (32 atoms): 20 s (8 k-points) and 52 s (36 k-points) on 16 vCPUs (Intel Xeon).", "r²SCAN single point with band energies, 2 runs (32 atoms, 8 k-points): 56 s (bands at 50 k-points) and 63 s (bands at 46 k-points) on 16 vCPUs (Intel Xeon).", "r²SCAN+SOC single point with band energies (32 atoms, 8 k-points, with a search for the band edges over many further k-points): 2.8 min on 16 vCPUs (Intel Xeon).", "Together these used 95 vCPU-minutes."]}}